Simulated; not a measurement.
{"formula": "C3H4BN2Cl3", "space_group": "P-1", "property": "point defect", "of": {"defect": "F on Cl's site", "site": ["Cl", "2i", 0.2942, 0.6513, 0.2042]}, "method": {"name": "HSE06 supercell at one k-point, with the atoms held where r²SCAN+rVV10 left them after a search in PBEsol, and corrected for its size", "program": "VASP 6.6.1, with our DFT code for the band gap and the permittivities, and pydefect 0.10.1 for the correction"}, "notes": ["Charges from +2 to −2 were calculated, in a supercell of 78 atoms whose images lie 10.6 Å apart. There, at one mean-value k-point, away from Γ, VASP relaxed 16 defect structures with PBEsol, and then, with r²SCAN+rVV10, the best at each charge that the defect held. A relaxation stops, often at its first step in the second functional, once it is predicted to gain under 4 meV more in the first or 8 meV in the second, and that gain is counted. One that runs out of steps may have up to 50 meV left. The size correction (after Kumagai and Oba) uses a static permittivity of 3.2 to 4.1 by axis. Of three sites it is on the one that is lowest at a charge of 0, by 0.04 and 0.07 eV in PBEsol. Its other charges were started only there, and on another site its levels may differ.", "VASP then ran HSE06 on one of the defect's structures and on the perfect cell, with the atoms held. Those are the states that were stable in r²SCAN or might become so, and the hybrid hasn't tested any other charge. The valence-band top is the perfect cell's highest level, moved by r²SCAN's step from its k-point to the true top, and the gap of 5.7 eV is HSE06's by our DFT code.", "An electron that might trap itself beside it wasn't sought. Only the nearest neighbours are listed, so longer bonds may be left out.", "The remaining notes are on the crystal's structure and ground state.", "In a crystal of molecules, the gap in r²SCAN+rVV10 was typically 35 to 45% narrower than by G₀W₀ in our tests."], "caution": "Some of these results are doubtful; see the notes after them.", "values": {"host_band_gap_eV": 5.69, "stable_charges": [0], "transition_levels": []}, "structure": {"cell": {"a": 5.986, "b": 7.166, "c": 8.467, "alpha": 84.48, "beta": 80.77, "gamma": 71.25}, "sites": [["C", "2i", 0.0252, 0.1388, 0.3188], ["C", "2i", 0.0538, 0.6624, 0.6693], ["C", "2i", 0.3006, 0.74, 0.7969], ["H", "2i", 0.0198, 0.4324, 0.382], ["H", "2i", 0.1263, 0.0414, 0.7898], ["H", "2i", 0.1768, 0.0269, 0.3588], ["H", "2i", 0.4476, 0.7313, 0.8589], ["B", "2i", 0.402, 0.3688, 0.7608], ["N", "2i", 0.1318, 0.9051, 0.7619], ["N", "2i", 0.2573, 0.5884, 0.7419], ["Cl", "2i", 0.2551, 0.251, 0.9363], ["Cl", "2i", 0.2942, 0.6513, 0.2042], ["Cl", "2i", 0.4097, 0.2437, 0.5769]], "relaxed_in": "r²SCAN+rVV10", "starting_structure": "a measured one from the Crystallography Open Database"}, "ground_state": {"method": "r²SCAN+rVV10", "program": "our DFT code", "energy_above_hull_meV_per_atom": 143, "magnetic_order": "none"}, "notes_on_the_results": {"notes": ["The defect is neutral at every Fermi level, with no level found in the gap. No positive state was found to be stable in the gap. No negative state was found to be stable in the gap.", "Counting from the valence-band top, the study from r²SCAN+rVV10's energies, in the same gap, has no level in the gap.", "At a charge of 0, it has 1 B at 1.38 Å, where Cl had 1 B at 1.85 Å, and lies 0.4 Å off the site.", "HSE06 often makes so wide a gap too narrow, by a few tenths of an eV or, in the widest, by over 2 eV, so levels may lie further from one edge or both than is given, and one just inside the true gap may be missed."], "on_the_method": {"known_error": "This sort of defect wasn't checked systematically, but donors' levels deeper than 0.1 eV were 0.3 eV from measured ones on average, and anion vacancies' 0.5 eV."}}, "run_times": {"this_property": ["Our DFT code, r²SCAN single point (26 atoms, 32 k-points): 13 s on 4 vCPUs (AMD EPYC).", "Our DFT code, r²SCAN single point (26 atoms, 140 k-points): 17 s on 16 vCPUs (AMD EPYC).", "Our DFT code, r²SCAN single point with band energies, 4 runs (26 atoms): from 7 s (32 k-points, bands at 31 k-points) to 13 s (32 k-points, bands at 131 k-points) on 16 vCPUs, summing to 38 s.", "Our DFT code, HSE06 single point with band energies (26 atoms, 18 k-points, bands at 2 k-points): 1.8 min on 16 vCPUs (Intel Xeon).", "Our DFT code, r²SCAN DFPT Γ-point phonons, permittivity and Born charges with their ground state (26 atoms, 32 k-points, further k-points of its own for the field's response): 63 s on 16 vCPUs (Intel Xeon).", "pydefect, finite-size charge corrections, 11 runs: 2 to 3 s each on 4 vCPUs (AMD EPYC), summing to 23 s.", "Its runs, timed or not, include those on the perfect crystal, and the semilocal search for the defect's structures."]}}